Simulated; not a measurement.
{"formula": "LaAl2", "space_group": "Fd-3m", "property": "orbital make-up of the electronic states", "method": {"name": "r²SCAN, with Löwdin's projections of the states", "program": "our DFT code", "known_error": "In our tests on 61 crystals, our DFT code and VASP agreed within 0.05 eV on a centre and 1 point on a share nine times in ten, but another choice of orbitals often changes a share by 10 to 60% of itself, and typically moves a centre by 0.1 eV, or by 0.3 for an early metal's d and 0.7 for a metal's p."}, "notes": ["Our DFT code projects the states on free atoms' orbitals, made orthogonal by Löwdin's method, and our own script averages over energy, so counts and shares are approximate.", "A shell's centre is the mean energy of the middle 80% of its filled states, over all its element's atoms, and its marks are the means around their 10% and 90% points. Its count includes its share of the bonds, so a formally empty shell has one too.", "Energies are from the Fermi level, and states are counted down to −12 eV, or −17 for La 5d and Al 3p. A shell may have gaps between its marks, so its centre is a mean and needn't be a level. Weight in a distant band can pull a mark far out, and the centre too.", "Densities of states are of both spins, and are converged to about 5%, except beside narrow peaks and in dips. Those at the Fermi level are averaged over about 0.1 eV, so beside a steep edge they take in its tail.", "The rest of the states lies in shells that aren't named, such as most elements' outer s, or in no orbital, as between the atoms. Most metals' empty p shells aren't projected on, so their neighbours' counts and shares take in part of that weight.", "The d shell of La is wide enough to take in part of the neighbours' states, so its weight in the filled states and at the Fermi level can be too high.", "The f shell of La is empty in the free atom, so its count is mixed in from other states, and its weight in the filled states and at the Fermi level depends much on the projection."], "caution": "The crystal's structure or ground state is in some doubt; see the notes after the results.", "structure": {"origin_choice": 2, "cell": {"a": 8.134}, "sites": [["La", "8a", 0.125, 0.125, 0.125], ["Al", "16d", 0.5, 0.5, 0.5]], "relaxed_in": "r²SCAN", "starting_structure": "a calculated one from the Materials Project"}, "values": {"filled_shells": {"La 5d": {"electrons_per_atom": 2.4, "centre_eV": -2.08, "lower_mark_eV": -5.5, "upper_mark_eV": -0.3}, "La 4f": {"electrons_per_atom": 0.2, "centre_eV": -1.35, "lower_mark_eV": -3.8, "upper_mark_eV": -0.2}, "Al 3p": {"electrons_per_atom": 2.1, "centre_eV": -2.78, "lower_mark_eV": -6.8, "upper_mark_eV": -0.6}}, "states_at_the_fermi_level_per_eV_per_atom": 0.62, "mean_states_per_eV_per_atom_in_ranges_from_the_fermi_level": {"−1.5 to 0 eV": 0.48, "−0.3 to 0 eV": 0.58, "0 to 0.3 eV": 0.47, "0 to 1.5 eV": 0.71}, "shares_at_the_fermi_level_percent": {"La 5d": 43, "Al 3p": 42, "La 4f": 5, "the rest": 10}, "states_at_the_fermi_level_per_eV_per_atom_of_its_element": {"La 5d": 0.79, "La 4f": 0.096, "Al 3p": 0.39}}, "ground_state": {"method": "r²SCAN", "program": "our DFT code", "energy_above_hull_meV_per_atom": 0, "magnetic_order": "none"}, "notes_on_the_results": {"notes": ["Within 1.5 eV of the Fermi level the density of states, per eV and atom and averaged over about 0.1 eV, is highest (1.01) at +1.35 eV. Within 1.5 eV of the Fermi level it is lowest (0.33) at −1.20 eV.", "The remaining notes are on the crystal's structure and ground state.", "Only estimates put some other structures of this formula higher, so one may still be lower. They rest partly on a stored DFT result in VASP's r²SCAN, shifted by a fit to the scale of our DFT code's r²SCAN, and partly on a structure that a learned potential relaxed, and DFT didn't."]}, "run_times": {"this_property": ["Our DFT code, r²SCAN single point with density of states (6 atoms, 8×8×8 k-mesh, 14×14×14 k-mesh for the density of states): 8 s on 4 vCPUs (AMD EPYC)."]}}